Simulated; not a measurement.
{"formula": "Ba5Si8O21", "space_group": "C2/c", "property": "vacancy", "of": {"defect": "O vacancy", "site": ["O", "4e", 0, 0.9452, 0.25], "charge": 0}, "method": {"name": "r²SCAN supercell, relaxed in a fixed cell", "program": "dft", "known_error": "In 25 pure metals the vacancy's energy was 0.3 eV from the measured one on average and up to 1.1 eV off, and O's in twelve oxides 0.8 eV and up to 1.9; no alloy or metallic compound was checked, and of magnetic compounds only two oxides, whose O vacancies were 0.3 and 0.9 eV too high."}, "notes": ["It is in a supercell of 136 atoms that repeats every 9.4 Å.", "In the compound the chemical potential of O is at most its element's, and wherever it is lower, the vacancy costs less by as much.", "Only the neutral defect was calculated, though in a crystal with a gap a charged one may cost less.", "An element's sites are numbered in the order in which the structure lists them.", "The remaining notes are on the crystal's structure and ground state.", "The gap in r²SCAN is typically 20 to 30% too narrow, by our tests."], "structure": {"cell": {"a": 32.902, "b": 4.706, "c": 13.919, "beta": 98.02}, "sites": [["Ba", "4a", 0, 0, 0], ["Ba", "8f", 0.1119, 0.4835, 0.4445], ["Ba", "8f", 0.2181, 0.02, 0.8836], ["Si", "8f", 0.0494, 0.0774, 0.777], ["Si", "8f", 0.0714, 0.4271, 0.1608], ["Si", "8f", 0.1651, 0.4393, 0.209], ["Si", "8f", 0.193, 0.0592, 0.6012], ["O", "4e", 0, 0.9452, 0.25], ["O", "8f", 0.0435, 0.5032, 0.0624], ["O", "8f", 0.0627, 0.4083, 0.7598], ["O", "8f", 0.0649, 0.0086, 0.3859], ["O", "8f", 0.0676, 0.0921, 0.1896], ["O", "8f", 0.1194, 0.4802, 0.1466], ["O", "8f", 0.1599, -0.0234, 0.0062], ["O", "8f", 0.1677, 0.5139, 0.3204], ["O", "8f", 0.18, 0.1109, 0.1971], ["O", "8f", 0.1957, 0.3882, 0.6458], ["O", "8f", 0.2388, -0.0089, 0.581]], "relaxed_in": "r²SCAN", "starting_structure": "a measured one from the Crystallography Open Database"}, "values": {"formation_energy_with_its_atom_put_in_its_element_eV": 5.33, "the_same_with_no_atom_moved_eV": 6.69, "element_as": "O₂ molecules", "change_of_net_moment_muB": 0.0}, "ground_state": {"method": "r²SCAN", "program": "dft", "energy_above_hull_meV_per_atom": 4, "magnetic_order": "none"}, "notes_on_the_results": {"notes": ["Of the sites that DFT relaxed, the cheapest is O1.", "Relaxing moves the nearest atoms: 2 Si by 0.41 Å inwards on average. The distances that shorten by 0.4 Å or more, to under 3.6 Å, are 2 Ba–O from 3.49 to 3.05 Å, 1 Si–Si from 3.23 to 2.40 Å, 2 O–Si from 4.02 to 3.24 Å, 2 O–Si from 3.97 to 3.41 Å, 2 O–Si from 4.13 to 3.42 Å and 2 O–O from 4.36 to 3.53 Å.", "The crystal's gap in r²SCAN is 5.22 eV, and the vacancy leaves 2.0 electrons in it, about 0.3 eV above the valence band.", "The vacancy is set against the supercell relaxed without it, which lies 0.09 eV under the undistorted crystal. A learned potential (PET-OMat) finds the crystal itself ready to distort, as DFT does, so DFT started from the undistorted crystal. Other minima weren't looked for, and one may be lower. Also relaxed: O6, 0.11 eV higher (its largest move is O's 0.64 Å, its shortest new contact is Si–Si at 2.38 Å and its highest filled level lies about 0.5 eV above the valence band); O5, 0.13 eV higher (its largest move is O's 0.56 Å, its shortest new contact is Si–Si at 2.39 Å and its highest filled level lies about 0.3 eV above the valence band); O9, 0.13 eV higher (its largest move is O's 0.69 Å, its shortest new contact is Si–Si at 2.39 Å and its highest filled level lies about 0.7 eV above the valence band); O10, 0.14 eV higher; O3, 0.18 eV higher; O4, 0.34 eV higher; O2, 0.35 eV higher; O8, 0.36 eV higher; O7, 0.51 eV higher; O11, 0.57 eV higher."]}, "run_times": {"this_property": ["The learned potential PET-OMat, relaxations of a supercell with a vacancy (135 atoms, 11 defect positions): 7.5 min on 16 vCPUs (AMD EPYC).", "r²SCAN relaxation in a fixed cell, 12 runs (4 k-points): from 66 s (135 atoms, 7 steps) to 1.7 min (135 atoms, 10 steps) on 16 vCPUs (AMD EPYC), summing to 17 min.", "r²SCAN single point, 31 runs: from 9 s (68 atoms, 8 k-points) to 5.0 min (135 atoms, 4 k-points, spin-polarised) on 16 vCPUs (AMD EPYC), summing to 42 min.", "Together these used 18 vCPU-hours.", "Its runs, timed or not, include those on the perfect crystal, but not any shared ones behind its element's energy."]}}